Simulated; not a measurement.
{"material": "amorphous Si₆₈P₂₀K₁₂ oxide", "family": "silicate glasses and oxynitrides", "design": {"base": "Si", "second": "P", "second_percent": 20, "third": "K", "third_percent": 12, "fourth": null, "fourth_percent": 0, "nitrogen": 0}, "nominal_atomic_percent": {"K": 4.11, "O": 65.75, "P": 6.85, "Si": 23.29}, "method": "One cell of this glass, which learned potentials quenched from the melt and DFT then relaxed. One cell's values scatter about the glass's. Springs kept the hot anions from pairing. So fast a quench leaves more disorder than a real glass has, and the composition may really crystallise or unmix. VASP then calculated the cells in r²SCAN+rVV10 at one k-point, without spin. A learned potential proposes how the ions follow a strain or a field, and directions in which it slides are pinned. That can leave one cell's modulus a fifth too high. The moduli are Voigt's averages, an upper bound. Neighbours are counted within 1.32 times the cation's usual distance to its three nearest anions, and their means are over the cations. The mean bond length averages each kind of bond's median. The formation energy is from the elements' crystals and molecules, with no correction. The electrons' responses are plain r²SCAN's. The spectrum is of independent electrons on a finer mesh, with the empty bands raised by HSE06's shift. Tauc's line is fitted where α is 30,000 to 200,000 per cm, and no gap is given where it ends well below the cells' lowest transitions. The index is at 633 nm, from ε∞ in a finite field, with that spectrum's dispersion.", "check_against_measurements": {"summary": "Against measurements on dense films and bulk glasses of oxides and oxynitrides, this method's mean error, and its root-mean-square error in a change, were: density 1% low and 5% (45 cases); Young's modulus 18% low and 21% (29 cases); index 1% high and 3% (34 cases); dielectric constant κ 3% low and 37% (76 cases); Tauc gap 13% low and 23% (31 cases, and 1 with no value). Over amorphous materials of all sorts, they were 1% high and 2% for 50 bond lengths, and 1% high and 13% for 53 coordination numbers. No formation energy or thermal conductivity was compared.", "properties": {"density": {"bar": "met", "least_change_taken_as_resolved": "12%"}, "Young's modulus": {"bar": "missed, with an error in a change of 21% (23% among films), against a bar of 11% and 64% for predicting no change", "least_change_taken_as_resolved": "26%"}, "refractive index": {"bar": "missed, with an error in a change of 4.1% among films, against a bar of 3.5% and 19% for predicting no change", "least_change_taken_as_resolved": "7%"}, "dielectric constant κ": {"bar": "missed, with an error in a change of 37% (45% among films), against a bar of 15% and 90% for predicting no change", "least_change_taken_as_resolved": "57%"}, "Tauc gap": {"bar": "missed, with an error in a change of 23%, against a bar of 9% and 39% for predicting no change", "least_change_taken_as_resolved": "26%"}, "mean bond length": {"bar": "missed, with an error in a change of 2.7% among films, against a bar of 2% and 22% for predicting no change", "least_change_taken_as_resolved": "4%"}, "mean coordination number": {"bar": "missed, with an error in a change of 13% (15% among films), against a bar of 10% and 69% for predicting no change", "least_change_taken_as_resolved": "17%"}}}, "atoms_in_the_cell": {"K": 3, "O": 67, "P": 7, "Si": 24}, "density_g_per_cm3": 2.344, "youngs_modulus_gpa": 54.017, "mean_coordination": 4.206, "mean_bond_length_angstrom": 1.755, "formation_energy_ev_per_atom": -2.8, "static_dielectric_constant": 4.435, "refractive_index": 1.485, "tauc_gap_ev": 7.365, "bulk_modulus_gpa": 28.759, "shear_modulus_gpa": 22.755, "electronic_dielectric_constant": 2.181, "hse06_gap_between_levels_at_gamma_ev": 5.769, "failures": [], "structure_from_the_learned_potential": {"cubic_cell_side_angstrom": 11.412, "positions_angstrom": {"K": [[0.594, 8.037, 7.412], [8.218, 7.115, 5.796], [3.856, 6.69, 5.605]], "O": [[2.964, 3.922, 8.368], [5.523, 3.217, 8.523], [7.133, 9.58, 4.886], [8.354, 5.642, 10.283], [4.558, 9.204, 4.984], [3.357, 10.382, 7.218], [4.165, 10.974, 9.726], [7.789, 2.049, 7.879], [5.837, 9.599, 2.58], [4.24, 3.477, 6.186], [10.919, 0.501, 10.215], [10.178, 3.693, 10.312], [6.274, 1.036, 9.809], [1.821, 0.162, 9.178], [8.918, 0.02, 9.036], [3.331, 8.565, 0.376], [1.323, 0.53, 2.995], [10.813, 2.898, 5.002], [7.104, 5.068, 2.951], [8.251, 7.32, 2.854], [1.791, 5.556, 6.827], [1.249, 7.233, 0.588], [2.689, 2.447, 4.291], [9.432, 10.228, 11.142], [6.885, 6.869, 0.825], [9.558, 4.198, 3.381], [5.574, 11.322, 6.111], [8.287, 11.244, 6.544], [6.052, 7.353, 3.854], [10.304, 1.448, 7.214], [0.092, 5.21, 4.489], [3.323, 6.036, 10.901], [6.024, 10.447, 0.102], [4.048, 4.666, 3.873], [1.445, 0.764, 0.538], [10.634, 0.278, 1.658], [8.052, 10.895, 1.755], [7.594, 3.179, 10.239], [0.233, 2.567, 1.866], [2.685, 5.34, 1.944], [6.445, 7.689, 7.47], [5.363, 2.377, 4.143], [6.372, 9.947, 8.914], [10.017, 9.235, 2.187], [10.89, 6.856, 2.752], [4.58, 3.646, 1.604], [0.975, 4.739, 0.06], [9.445, 7.344, 0.508], [5.025, 7.796, 9.695], [3.2, 11.355, 4.776], [1.119, 2.503, 10.067], [2.221, 8.117, 9.823], [7.315, 0.723, 4.332], [0.988, 3.114, 7.1], [5.808, 0.736, 2.133], [8.726, 4.216, 0.993], [4.995, 6.156, 2.091], [10.699, 7.536, 5.189], [0.945, 0.949, 5.611], [0.909, 9.692, 0.078], [1.605, 7.195, 4.159], [9.366, 4.774, 5.864], [0.689, 4.778, 8.918], [3.691, 1.449, 7.836], [10.697, 9.637, 8.99], [7.622, 2.555, 2.64], [7.628, 8.034, 9.977]], "P": [[10.23, 4.345, 4.759], [10.061, 10.676, 9.797], [1.79, 8.549, 11.328], [1.614, 4.412, 7.725], [0.53, 1.142, 1.776], [0.17, 6.853, 4.199], [4.176, 4.887, 2.276]], "Si": [[8.712, 4.177, 10.811], [6.423, 8.295, 8.892], [3.707, 7.561, 10.478], [6.491, 1.64, 3.284], [7.077, 11.074, 5.503], [9.56, 10.508, 1.349], [2.07, 5.797, 0.531], [6.703, 6.588, 2.468], [6.438, 10.753, 1.62], [6.788, 2.384, 9.12], [1.051, 0.926, 10.368], [9.623, 7.657, 2.1], [4.154, 2.986, 7.718], [5.895, 8.924, 4.051], [0.347, 3.895, 10.279], [2.038, 0.978, 4.398], [4.166, 10.562, 5.796], [8.213, 4.022, 2.489], [5.763, 10.941, 10.006], [8.057, 7.002, 11.127], [4.085, 3.205, 4.59], [0.017, 2.096, 6.261], [8.847, 0.862, 7.635], [3.272, 0.018, 8.479]]}}, "structure_relaxed_by_dft": {"cubic_cell_side_angstrom": 11.379, "positions_angstrom": {"K": [[0.559, 8.015, 7.396], [8.154, 6.998, 5.767], [3.891, 6.676, 5.68]], "O": [[2.958, 3.925, 8.354], [5.516, 3.223, 8.5], [7.124, 9.538, 4.867], [8.357, 5.609, 10.224], [4.55, 9.172, 4.956], [3.331, 10.346, 7.176], [4.156, 10.922, 9.681], [7.793, 2.073, 7.854], [5.836, 9.537, 2.552], [4.232, 3.485, 6.167], [10.886, 0.507, 10.199], [10.15, 3.637, 10.279], [6.266, 1.012, 9.732], [1.811, 0.153, 9.153], [8.889, 0.029, 9.022], [3.291, 8.568, 0.386], [1.306, 0.552, 3.006], [10.815, 2.855, 4.973], [7.047, 5.02, 2.918], [8.236, 7.251, 2.83], [1.788, 5.573, 6.834], [1.199, 7.25, 0.562], [2.685, 2.47, 4.267], [9.404, 10.203, 11.118], [6.876, 6.837, 0.796], [9.477, 4.178, 3.444], [5.575, 11.278, 6.112], [8.286, 11.223, 6.518], [6.046, 7.306, 3.841], [10.307, 1.441, 7.218], [0.1, 5.167, 4.459], [3.279, 6.041, 10.875], [6.021, 10.398, 0.073], [4.032, 4.706, 3.87], [1.442, 0.777, 0.56], [10.606, 0.273, 1.676], [8.021, 10.879, 1.752], [7.562, 3.148, 10.253], [0.201, 2.572, 1.866], [2.643, 5.398, 1.966], [6.349, 7.606, 7.424], [5.365, 2.417, 4.111], [6.362, 9.898, 8.84], [9.976, 9.196, 2.191], [10.88, 6.817, 2.736], [4.478, 3.66, 1.612], [0.943, 4.732, 0.085], [9.431, 7.321, 0.485], [5.013, 7.795, 9.696], [3.241, 11.351, 4.733], [1.139, 2.497, 10.042], [2.206, 8.135, 9.786], [7.283, 0.722, 4.309], [0.995, 3.135, 7.081], [5.756, 0.715, 2.125], [8.742, 4.234, 1.0], [4.969, 6.156, 2.053], [10.64, 7.467, 5.163], [0.998, 0.942, 5.633], [0.891, 9.708, 0.068], [1.601, 7.162, 4.171], [9.422, 4.711, 5.935], [0.689, 4.771, 8.91], [3.68, 1.448, 7.804], [10.662, 9.618, 8.967], [7.604, 2.519, 2.572], [7.614, 7.995, 9.905]], "P": [[10.223, 4.299, 4.779], [10.03, 10.655, 9.778], [1.76, 8.563, 11.285], [1.614, 4.422, 7.719], [0.517, 1.154, 1.786], [0.173, 6.802, 4.19], [4.12, 4.916, 2.277]], "Si": [[8.698, 4.148, 10.782], [6.389, 8.247, 8.836], [3.684, 7.564, 10.457], [6.464, 1.633, 3.251], [7.074, 11.037, 5.484], [9.53, 10.48, 1.357], [2.023, 5.812, 0.539], [6.674, 6.55, 2.438], [6.411, 10.711, 1.597], [6.778, 2.383, 9.092], [1.056, 0.919, 10.35], [9.611, 7.613, 2.084], [4.145, 2.988, 7.7], [5.886, 8.879, 4.031], [0.347, 3.874, 10.262], [2.054, 0.992, 4.39], [4.166, 10.53, 5.771], [8.189, 3.996, 2.478], [5.756, 10.889, 9.942], [8.049, 6.971, 11.061], [4.079, 3.232, 4.569], [0.049, 2.085, 6.261], [8.839, 0.87, 7.62], [3.256, 0.014, 8.442]]}}, "run_times": ["melt and quench on the learned potential PET-MAD-S 1.6 (with VASP's single points, to correct its pressure), 6 runs (98 to 101 atoms): 6,813 to 8,346 s each on 4 vCPUs (AMD EPYC).", "r²SCAN+rVV10 relaxation in VASP, 6 runs (98 to 101 atoms): 512 to 1,119 s each on 16 vCPUs (AMD EPYC, Intel Xeon).", "r²SCAN response to a field in VASP, 4 runs (99 to 101 atoms): 1,194 to 1,606 s each on 16 vCPUs (AMD EPYC).", "r²SCAN response to a field in VASP (again, by damped steps, as the Born charges had missed their sum rule), 2 runs (101 atoms): 2,763 to 2,822 s each on 16 vCPUs (AMD EPYC).", "r²SCAN+rVV10 force constants in VASP, 4 runs (99 to 101 atoms): 405 to 553 s each on 16 vCPUs (AMD EPYC, Intel Xeon).", "r²SCAN+rVV10 elastic constants in VASP, 6 runs (98 to 101 atoms): 790 to 1,320 s each on 16 vCPUs (AMD EPYC, Intel Xeon).", "HSE06 levels in VASP, 4 runs (99 to 101 atoms): 185 to 266 s each on 16 vCPUs (AMD EPYC, Intel Xeon).", "r²SCAN optical spectrum in VASP, 4 runs (99 to 101 atoms): 364 to 805 s each on 16 vCPUs (AMD EPYC, Intel Xeon)."]}